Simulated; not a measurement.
{"material": "amorphous SiO₂/largely crystalline HfO₂ with an oxide layer of 75% Lu and 25% Ho", "family": "dipole layers between amorphous silica and largely crystalline hafnia", "design": {"dopant": "Ho", "codopant": "Lu", "share": 75}, "added_cations_1e14_per_cm2": {"Ho": 1.81, "Lu": 5.44}, "method": "Learned potentials made this structure. NEP89 quenched the two films, and PET-MAD relaxed them, and then, with every mass set to 25 u, melted the middle of the stack at 5000 K, held it at 3200 K for 4.5 ps, cooled it to 1400 K in 9 ps and then to 100 K, and relaxed it. r²SCAN in our DFT code at 500 eV (PAW, Γ point, dipole correction) then relaxed it for up to 12 steps, towards 0.12 eV/Å. Atoms tagged 0 stayed where the potentials put them, and those tagged 2 moved as one body. The undoped stacks' and crystalline oxides' values were calculated beforehand in our DFT code, with the same PAW files. A threshold shift is the vacuum step of a blank, which is the same stack with a layer of HfO₂, less this stack's. The learned potential is poor for open 4f shells, so it melted Y in place of Ho, and only the DFT relaxation tells the two apart. There Ho is trivalent, with its 4f electrons held in the core, so their levels are left out of the gap.", "check_against_measurements": "This method missed its check: for six elements, differences between mean shifts were 0.32 V off, where 0.25 was allowed and predicting no change gives 0.44. That supports a large change's direction, and not its size. The other quantities are unchecked. No measured shift was compared for Ho. No measured shift was compared for Lu.", "limits": "There is no silicon channel, gate metal or fixed charge, and the layer was put at the interface by hand. The potentials have no explicit long-range electrostatics. PET-MAD's energies favour large dipoles more than r²SCAN's do, so it probably exaggerates differences between layers. The slab's free faces can set its gap. The melt's height is fixed by an assumed volume for each oxide, which the added thickness mostly repeats.", "note": "This is one small glass. Its step scatters from glass to glass by 0.6 to 1.2 V, depending on the layer, so only the mean of many is a prediction. A state's shares are as our DFT code divides it among the atoms, and another division would give other shares.", "caution": "Some of these results are doubtful; see the notes after them.", "zero_of_the_shifts": "The blank only adds HfO₂ to HfO₂, which should shift nothing, yet its vacuum step lies 0.26 ± 0.05 V from that of the stack with no layer, for an unknown cause. So the zero of these shifts is unsure by about that much, and those from the blank were mostly more negative than the measured ones. This layer's mean shift is negative from the blank and positive from the stack with no layer, so the calculation doesn't show which way it moves a threshold.", "threshold_shift_of_all_cells_V": {"mean": -0.136, "standard_error": 0.077, "cells": 128, "mean_from_the_stack_with_no_layer": 0.129}, "r2SCAN": {"vacuum_step_hafnia_less_silica_eV": -2.065, "slab_gap_eV": 4.034, "highest_filled_state_shares": {"O": 0.93, "Si": 0.03, "Hf": 0.0, "Lu": 0.04, "Ho": 0.0}, "lowest_empty_state_shares": {"O": 0.41, "Si": 0.0, "Hf": 0.59, "Lu": 0.0, "Ho": 0.0}, "threshold_shift_V": 0.603, "largest_force_left_eV_per_angstrom": 0.089, "dopants": {"Ho": {"effective_coordination_number": 6.02, "oxygen_bond_angstrom": 2.264, "share_of_its_oxygens_on_Si": 0.42, "share_of_its_oxygens_on_Hf": 0.67}, "Lu": {"effective_coordination_number": 4.9, "oxygen_bond_angstrom": 2.175, "share_of_its_oxygens_on_Si": 0.56, "share_of_its_oxygens_on_Hf": 0.59}}, "Si_O_Si_bridges": 39, "oxygens_on_one_Si": 18, "O_O_bonds": 0}, "structure_from_the_learned_potentials": {"cell_angstrom": [10.5, 10.5, 29.0], "elements": "O Si O O O O O O O O O O O Si Si Si O O Si Si O O O O Si Si O Si Si O Si O Si O O O O Si O Si Si O O O Si O O O O O Si O O O O O O O Si O Si O Si O O Si Si Si Si O O O Hf O O Hf Hf O O O O O O O O O O O O Hf O O O Hf O Hf O O O O O O Hf O Hf O O Hf Hf Hf O O Hf O O O Hf Hf O O O O Hf O Hf Hf O Hf O Hf O Hf O O Hf Hf O O O Hf O O O Hf O Lu O Ho O Lu O O O O Lu O Ho Lu O O Lu Lu O O", "tags": "01100111000100001100110111110001100100111000001010010110000111100011001111121122222111212221111211212221112211212222112211212122112221122211121211111111111111111111", "positions_angstrom": [[9.02, 7.674, 6.179], [4.902, 1.507, 16.041], [3.664, 7.761, 10.571], [6.569, 7.898, 8.789], [5.704, 0.952, 7.831], [3.02, 2.211, 12.78], [2.35, 6.96, 13.102], [2.741, 1.504, 10.063], [7.184, 9.766, 6.242], [5.627, 4.313, 5.613], [6.888, 3.154, 7.498], [9.025, 3.215, 12.202], [9.786, 10.264, 6.139], [10.114, 6.482, 6.517], [3.222, 9.884, 6.459], [6.782, 3.162, 5.87], [5.453, 6.411, 14.358], [0.953, 0.997, 14.916], [4.653, 4.762, 6.879], [9.652, 3.538, 6.154], [8.287, 9.242, 12.905], [1.789, 9.471, 9.84], [3.261, 10.345, 8.011], [5.81, 2.924, 9.86], [7.033, 6.573, 14.62], [2.251, 7.892, 9.858], [1.05, 2.962, 11.28], [8.722, 7.77, 12.304], [9.175, 4.836, 8.776], [6.327, 1.685, 5.379], [5.993, 0.391, 6.307], [7.267, 9.936, 10.495], [10.018, 1.708, 15.375], [0.166, 2.249, 6.012], [3.303, 5.57, 6.454], [0.242, 2.83, 16.398], [5.41, 5.811, 7.845], [2.508, 6.942, 6.871], [6.729, 0.842, 12.707], [5.245, 4.075, 10.9], [7.804, 8.747, 9.538], [2.224, 7.022, 8.464], [3.272, 8.268, 6.379], [9.987, 6.098, 8.109], [8.67, 9.215, 6.67], [1.891, 0.118, 5.838], [8.502, 7.732, 10.691], [4.352, 3.371, 7.715], [9.056, 2.913, 14.765], [10.084, 5.055, 5.707], [0.534, 0.724, 6.542], [9.875, 4.542, 10.149], [1.067, 7.062, 6.16], [8.982, 0.507, 15.56], [7.846, 6.708, 13.191], [8.748, 9.251, 8.291], [8.274, 3.358, 5.298], [9.363, 3.619, 7.737], [5.638, 2.512, 8.304], [3.612, 3.9, 10.873], [6.873, 9.899, 12.115], [5.875, 3.949, 12.355], [10.282, 3.925, 11.57], [4.597, 10.316, 5.739], [0.81, 0.624, 8.171], [6.348, 6.304, 9.045], [2.627, 2.625, 11.283], [0.985, 6.683, 12.258], [2.168, 0.381, 9.061], [7.698, 5.417, 9.04], [5.627, 8.908, 18.001], [0.431, 5.169, 12.452], [0.19, 7.685, 18.247], [0.542, 8.635, 15.92], [7.286, 8.866, 19.953], [1.984, 0.824, 23.269], [2.04, 10.334, 19.631], [5.362, 1.099, 17.586], [3.733, 7.223, 23.701], [3.733, 10.03, 23.642], [7.232, 10.032, 23.65], [7.235, 1.973, 23.7], [3.733, 4.78, 23.647], [3.748, 6.182, 19.639], [7.258, 3.731, 20.016], [0.019, 5.775, 15.38], [8.973, 4.827, 21.693], [7.502, 7.714, 15.718], [8.982, 7.548, 21.886], [8.982, 0.826, 23.272], [5.482, 10.075, 21.688], [6.046, 2.376, 15.295], [8.962, 3.812, 17.978], [5.499, 10.183, 19.549], [0.17, 8.893, 19.953], [1.984, 6.074, 23.274], [8.942, 8.944, 17.898], [5.543, 6.282, 17.625], [8.972, 10.075, 21.688], [2.009, 1.089, 17.824], [7.231, 4.782, 23.655], [5.482, 4.826, 21.693], [5.484, 0.825, 23.273], [5.42, 3.703, 18.072], [5.487, 5.101, 19.544], [3.742, 8.943, 19.995], [3.733, 1.971, 23.699], [0.234, 3.411, 22.174], [0.256, 2.396, 18.461], [1.978, 5.193, 19.568], [1.981, 4.822, 21.691], [1.896, 9.082, 18.072], [3.735, 8.66, 22.171], [1.984, 2.296, 21.882], [5.483, 7.548, 21.888], [1.981, 10.071, 21.686], [2.116, 9.963, 16.197], [8.947, 5.113, 19.577], [0.231, 10.03, 23.639], [0.234, 7.223, 23.699], [7.13, 0.868, 19.735], [0.333, 0.926, 19.875], [0.234, 8.66, 22.17], [1.987, 3.668, 18.272], [7.233, 3.416, 22.177], [8.963, 10.281, 19.541], [7.235, 7.224, 23.702], [3.734, 3.411, 22.173], [0.119, 3.71, 20.028], [9.289, 4.545, 16.053], [0.235, 1.971, 23.699], [8.982, 6.077, 23.277], [5.486, 2.298, 21.888], [7.21, 6.26, 19.624], [7.233, 7.637, 18.09], [5.484, 6.076, 23.278], [8.983, 2.299, 21.886], [0.232, 4.781, 23.645], [0.205, 6.256, 19.751], [3.659, 2.504, 18.446], [3.784, 3.708, 20.077], [1.983, 7.545, 21.884], [3.801, 0.958, 19.737], [7.233, 8.665, 22.174], [9.084, 1.257, 18.138], [9.125, 9.034, 15.172], [5.58, 5.711, 10.456], [5.106, 4.656, 15.891], [10.25, 7.651, 12.851], [7.236, 2.374, 18.311], [1.841, 6.47, 17.784], [3.827, 2.75, 16.376], [1.113, 7.096, 10.724], [5.767, 8.769, 12.381], [3.791, 7.708, 18.077], [3.774, 0.548, 15.369], [1.991, 6.592, 15.32], [7.316, 2.706, 13.291], [3.087, 4.756, 15.074], [7.437, 5.105, 15.313], [2.458, 2.672, 14.688], [4.554, 7.119, 12.268], [9.044, 6.37, 17.786], [3.237, 8.35, 16.009]]}, "structure_after_r2SCAN": {"cell_angstrom": [10.5, 10.5, 29.0], "elements": "O Si O O O O O O O O O O O Si Si Si O O Si Si O O O O Si Si O Si Si O Si O Si O O O O Si O Si Si O O O Si O O O O O Si O O O O O O O Si O Si O Si O O Si Si Si Si O O O Hf O O Hf Hf O O O O O O O O O O O O Hf O O O Hf O Hf O O O O O O Hf O Hf O O Hf Hf Hf O O Hf O O O Hf Hf O O O O Hf O Hf Hf O Hf O Hf O Hf O O Hf Hf O O O Hf O O O Hf O Lu O Ho O Lu O O O O Lu O Ho Lu O O Lu Lu O O", "tags": "01100111000100001100110111110001100100111000001010010110000111100011001111121122222111212221111211212221112211212222112211212122112221122211121211111111111111111111", "positions_angstrom": [[9.02, 7.674, 6.179], [5.131, 1.244, 15.731], [3.66, 7.746, 10.53], [6.569, 7.898, 8.789], [5.704, 0.952, 7.831], [3.151, 2.115, 12.712], [2.359, 6.892, 12.99], [2.731, 1.536, 10.025], [7.184, 9.766, 6.242], [5.627, 4.313, 5.613], [6.888, 3.154, 7.498], [8.993, 3.223, 11.994], [9.786, 10.264, 6.139], [10.114, 6.482, 6.517], [3.222, 9.884, 6.459], [6.782, 3.162, 5.87], [5.572, 6.235, 14.182], [1.133, 0.667, 14.641], [4.653, 4.762, 6.879], [9.652, 3.538, 6.154], [8.261, 9.162, 12.802], [1.802, 9.489, 9.858], [3.261, 10.345, 8.011], [5.812, 2.917, 9.866], [7.158, 6.364, 14.348], [2.245, 7.908, 9.834], [1.102, 2.951, 11.434], [8.752, 7.738, 12.163], [9.175, 4.836, 8.776], [6.327, 1.685, 5.379], [5.993, 0.391, 6.307], [7.252, 9.906, 10.456], [10.197, 1.417, 15.056], [0.166, 2.249, 6.012], [3.303, 5.57, 6.454], [0.499, 2.594, 15.993], [5.41, 5.811, 7.845], [2.508, 6.942, 6.871], [6.663, 0.765, 12.64], [5.245, 4.058, 10.903], [7.807, 8.74, 9.499], [2.224, 7.022, 8.464], [3.272, 8.268, 6.379], [9.987, 6.098, 8.109], [8.67, 9.215, 6.67], [1.891, 0.118, 5.838], [8.589, 7.721, 10.564], [4.352, 3.371, 7.715], [9.234, 2.63, 14.466], [10.084, 5.055, 5.707], [0.534, 0.724, 6.542], [10.022, 4.522, 10.056], [1.067, 7.062, 6.16], [9.148, 0.242, 15.254], [7.918, 6.565, 12.917], [8.748, 9.251, 8.291], [8.274, 3.358, 5.298], [9.363, 3.619, 7.737], [5.638, 2.512, 8.304], [3.609, 3.917, 10.866], [6.848, 9.823, 12.059], [5.844, 3.899, 12.372], [10.311, 3.923, 11.5], [4.597, 10.316, 5.739], [0.81, 0.624, 8.171], [6.348, 6.304, 9.045], [2.674, 2.606, 11.268], [0.966, 6.689, 12.192], [2.168, 0.381, 9.061], [7.698, 5.417, 9.04], [5.861, 8.714, 17.627], [0.361, 5.204, 12.377], [0.42, 7.502, 17.866], [0.766, 8.313, 15.709], [7.523, 8.685, 19.568], [2.218, 0.642, 22.873], [2.274, 10.15, 19.252], [5.552, 0.895, 17.31], [3.966, 7.041, 23.304], [3.966, 9.848, 23.245], [7.465, 9.85, 23.253], [7.468, 1.791, 23.303], [3.967, 4.598, 23.25], [3.981, 5.986, 19.28], [7.485, 3.534, 19.608], [0.246, 5.481, 15.108], [9.207, 4.645, 21.297], [7.685, 7.452, 15.46], [9.216, 7.366, 21.489], [9.216, 0.644, 22.875], [5.715, 9.893, 21.292], [6.339, 2.175, 15.162], [9.212, 3.597, 17.597], [5.727, 10.011, 19.156], [0.396, 8.714, 19.553], [2.217, 5.893, 22.877], [9.158, 8.748, 17.493], [5.777, 6.058, 17.274], [9.206, 9.894, 21.291], [2.238, 0.899, 17.467], [7.465, 4.6, 23.258], [5.716, 4.644, 21.296], [5.718, 0.643, 22.877], [5.61, 3.503, 17.688], [5.72, 4.904, 19.16], [3.986, 8.759, 19.611], [3.967, 1.789, 23.303], [0.468, 3.229, 21.777], [0.498, 2.194, 18.091], [2.206, 5.0, 19.18], [2.214, 4.64, 21.295], [2.169, 8.884, 17.715], [3.969, 8.478, 21.774], [2.218, 2.114, 21.486], [5.717, 7.366, 21.492], [2.214, 9.889, 21.29], [2.371, 9.727, 15.836], [9.178, 4.925, 19.19], [0.465, 9.848, 23.243], [0.468, 7.041, 23.303], [7.372, 0.682, 19.33], [0.563, 0.747, 19.505], [0.468, 8.478, 21.773], [2.219, 3.479, 17.867], [7.467, 3.234, 21.78], [9.187, 10.09, 19.142], [7.468, 7.042, 23.306], [3.968, 3.23, 21.777], [0.362, 3.523, 19.638], [9.448, 4.303, 15.693], [0.469, 1.789, 23.302], [9.216, 5.895, 22.88], [5.719, 2.116, 21.491], [7.441, 6.068, 19.265], [7.45, 7.427, 17.72], [5.718, 5.894, 22.881], [9.217, 2.118, 21.489], [0.466, 4.599, 23.248], [0.43, 6.064, 19.376], [3.88, 2.295, 18.09], [4.004, 3.518, 19.692], [2.217, 7.363, 21.488], [4.014, 0.779, 19.405], [7.466, 8.483, 21.777], [9.335, 1.058, 17.738], [9.351, 8.758, 14.958], [5.594, 5.687, 10.459], [5.311, 4.412, 15.568], [10.258, 7.683, 12.832], [7.45, 2.175, 17.886], [2.084, 6.272, 17.451], [4.026, 2.474, 15.987], [1.071, 7.143, 10.679], [5.768, 8.68, 12.321], [4.043, 7.506, 17.724], [4.113, 0.161, 15.132], [2.177, 6.381, 15.13], [7.376, 2.612, 13.131], [3.29, 4.599, 14.847], [7.595, 4.854, 14.939], [2.452, 2.652, 14.555], [4.55, 7.046, 12.205], [9.263, 6.168, 17.425], [3.455, 8.094, 15.652]]}, "notes_on_the_results": {"known_limit": "Where our DFT code holds a lanthanide's 4f shell in the core, it uses pslibrary's PAW files with an added f projector. That projector was set by agreement with VASP, so a repeat in VASP isn't wholly independent. "}, "run_times": ["melt and quench of 2 cells with the learned potential PET-MAD, 64 runs (164 atoms): 2,231 to 6,120 s each on 4 vCPUs (AMD EPYC, Intel Xeon).", "r²SCAN relaxation in our DFT code, 128 runs (164 atoms): 119 to 1,340 s each on 16 vCPUs (AMD EPYC, Intel Xeon).", "HSE06 single point in our DFT code, 4 runs (164 atoms): 562 to 1,025 s each on 16 vCPUs (AMD EPYC, Intel Xeon)."]}